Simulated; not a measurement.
{"formula": "TiC", "space_group": "Fm-3m", "property": "dilute substitutional solute", "of": {"solute": "B", "on_the_site_of": "C"}, "method": {"name": "r²SCAN supercell, relaxed in a fixed cell and corrected for its strain", "program": "dft", "known_error": "In pure non-magnetic metals, plain r²SCAN missed 22 measured heats of solution by 0.13 eV on average and up to 0.5, 32 changes of volume by 0.6 Å³ and up to 3.8, with transition metals' the worst, and 18 bindings with a vacancy by 0.07 eV and up to 0.2, and all three heats at saturation were 0.3 to 0.7 eV too high; no compound was checked."}, "notes": ["One atom of B took the place of one of C in a supercell of 72 atoms that repeats every 9.7 Å, and the atoms were relaxed in the fixed cell.", "No site between the atoms was calculated. Each relaxation kept its starting symmetry, so a lower form with less would have been missed. Zero-point motion and the entropy of vibrations are left out."], "structure": {"cell": {"a": 4.328}, "sites": [["Ti", "4a", 0, 0, 0], ["C", "4b", 0.5, 0.5, 0.5]], "relaxed_in": "r²SCAN", "starting_structure": "a measured one from the Crystallography Open Database"}, "values": {"replaces": "C", "heat_of_solution_from_its_element_eV": 0.29, "chemical_potential_of_the_replaced_atom_for_that_heat_from_its_element_eV": -0.93, "heat_of_solution_at_saturation_eV": 1.45, "change_of_volume_Å3_per_solute_atom": 2.4, "strongest_binding_with_a_neighbouring_vacancy_eV": 0.02, "that_vacancy_is_of": "C"}, "ground_state": {"method": "r²SCAN", "program": "dft", "energy_above_hull_meV_per_atom": 0, "magnetic_order": "none"}, "notes_on_the_results": {"notes": ["Its heat of solution on C is 0.29 eV, counted from α-rhombohedral B (space group R-3m). That is for the growth of the host that favours the solute most, with a chemical potential, counted from the element at 0 K, of −0.93 eV for C, in equilibrium with solid Ti₆C₅ from Alexandria. At saturation the heat on C is 1.45 eV, with chemical potentials, counted from the elements at 0 K, of −1.16 eV for B and −0.93 eV for C, in equilibrium with solid TiB₂ from the Materials Project and solid Ti₆C₅ from Alexandria. That heat depends on how stable solid Ti₆C₅ really is, for which only a predicted structure was used. The higher that is, the less dissolves there. The other elements' sites weren't calculated, and may be cheaper.", "Relaxing moves the nearest atoms: 6 Ti by 0.04 Å outwards on average. By the cell's stress and the host's bulk modulus, each atom of B would swell the crystal by 2.4 Å³, or 23% of a mean atom's volume. No moment was put on the solute.", "Its binding energy with a vacancy of C at 3.06 Å is 0.02 eV, which is too little to tell from none. There the B, which is on C, moves 0.03 Å towards the empty site. That is counted from the solute and the vacancy in cells of their own, with every cell corrected for its strain. A lone vacancy takes −0.22 eV on C and 8.36 eV on Ti, in the growth for which the heat of solution is given.", "With a vacancy of Ti at 2.16 Å, the B moves over half way into the empty site, and the cell lies 4.60 eV under the two apart. That can part into other defects than those two, so it isn't counted as a binding, though it may be bound."]}, "run_times": {"this_property": ["Choice of a supercell: 4 s on 16 vCPUs (Intel Xeon).", "r²SCAN single point, 3 runs (2 atoms, 7,776 k-points): 40 to 48 s each on 4 vCPUs, summing to 2.3 min.", "r²SCAN single point, 10 runs: from 25 s (71 atoms, 3×3×3 k-mesh, spin-polarised) to 4.7 min (71 atoms, 6×6×6 k-mesh) on 16 vCPUs (AMD EPYC), summing to 18 min.", "r²SCAN relaxation in a fixed cell, 10 runs (3×3×3 k-mesh): from 17 s (72 atoms, 4 steps) to 4.0 min (71 atoms, 20 steps) on 16 vCPUs (AMD EPYC), summing to 9.3 min.", "Together these used 7.6 vCPU-hours.", "Its runs, timed or not, include those on the perfect crystal, but not any shared ones behind its elements' energies and its competing phases."]}}